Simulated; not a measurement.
{"formula": "BaY4In5", "space_group": "P4/mmm", "property": "orbital make-up of the electronic states", "method": {"name": "r²SCAN, with Löwdin's projections of the states", "program": "our DFT code", "known_error": "In our tests on 61 crystals, our DFT code and VASP agreed within 0.05 eV on a centre and 1 point on a share nine times in ten, but another choice of orbitals often changes a share by 10 to 60% of itself, and typically moves a centre by 0.1 eV, or by 0.3 for an early metal's d and 0.7 for a metal's p."}, "notes": ["Our DFT code projects the states on free atoms' orbitals, made orthogonal by Löwdin's method, and our own script averages over energy, so counts and shares are approximate.", "A shell's centre is the mean energy of the middle 80% of its filled states, over all its element's atoms, and its marks are the means around their 10% and 90% points. Its count includes its share of the bonds, so a formally empty shell has one too.", "Energies are from the Fermi level, and states are counted down to −17 eV. A shell may have gaps between its marks, so its centre is a mean and needn't be a level. Weight in a distant band can pull a mark far out, and the centre too.", "Densities of states are of both spins, and are converged to about 5%, except beside narrow peaks and in dips. Those at the Fermi level are averaged over about 0.1 eV, so beside a steep edge they take in its tail.", "The rest of the states lies in shells that aren't named, such as most elements' outer s, or in no orbital, as between the atoms. Most metals' empty p shells aren't projected on, so their neighbours' counts and shares take in part of that weight.", "The empty d shell of Ba is projected on for the shares, and not for the counts.", "The d shells of Ba and Y are wide enough to take in part of the neighbours' states, so their weight in the filled states and at the Fermi level can be too high.", "These states are calculated without spin–orbit coupling, which would split Ba 5p and In 5p."], "structure": {"cell": {"a": 3.854, "c": 19.245}, "sites": [["Ba", "1a", 0, 0, 0], ["Y", "2g", 0, 0, 0.2169], ["Y", "2g", 0, 0, 0.4056], ["In", "1d", 0.5, 0.5, 0.5], ["In", "2h", 0.5, 0.5, 0.1274], ["In", "2h", 0.5, 0.5, 0.3118]], "relaxed_in": "r²SCAN", "starting_structure": "a calculated one from the Alexandria database"}, "values": {"filled_shells": {"Ba 5p": {"electrons_per_atom": 5.9, "centre_eV": -14.2, "lower_mark_eV": -14.8, "upper_mark_eV": -13.8}, "Y 4d": {"electrons_per_atom": 2.1, "centre_eV": -2.01, "lower_mark_eV": -5.6, "upper_mark_eV": -0.3}, "In 5s": {"electrons_per_atom": 1.3, "centre_eV": -5.67, "lower_mark_eV": -7.1, "upper_mark_eV": -3.0}, "In 5p": {"electrons_per_atom": 2.3, "centre_eV": -2.0, "lower_mark_eV": -5.2, "upper_mark_eV": -0.6}}, "states_at_the_fermi_level_per_eV_per_atom": 0.58, "mean_states_per_eV_per_atom_in_ranges_from_the_fermi_level": {"−1.5 to 0 eV": 0.59, "−0.3 to 0 eV": 0.55, "0 to 0.3 eV": 0.52, "0 to 1.5 eV": 0.96}, "shares_at_the_fermi_level_percent": {"Y 4d": 51, "In 5p": 26, "Ba 5d": 12, "In 5s": 5, "the rest": 6}, "states_at_the_fermi_level_per_eV_per_atom_of_its_element": {"Ba 5d": 0.72, "Y 4d": 0.73, "In 5s": 0.06, "In 5p": 0.3}}, "ground_state": {"method": "r²SCAN", "program": "our DFT code", "energy_above_hull_meV_per_atom": 30, "magnetic_order": "none"}, "notes_on_the_results": {"notes": ["Within 1.5 eV of the Fermi level the density of states, per eV and atom and averaged over about 0.1 eV, is highest (1.39) at +0.80 eV. Within 1.5 eV of the Fermi level it is lowest (0.50) at −0.25 eV."]}, "run_times": {"this_property": ["Our DFT code, r²SCAN single point with density of states, 2 runs (10 atoms, 243 k-points, 1,156-point k-mesh for the density of states): 18 to 21 s each on 16 vCPUs (AMD EPYC).", "Of these, the runs added for the analysis of the shells (methods run: r²SCAN) used 4.8 vCPU-minutes.", "Of these, the runs added for the analysis of the Fermi level (methods run: r²SCAN) used 5.6 vCPU-minutes.", "A calculation may also rest on runs that weren't added for it."]}}